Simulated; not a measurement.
{"formula": "Cu2ZnSnS4", "space_group": "Pmn2_1", "property": "Raman spectrum", "method": {"name": "harmonic modes at Γ, from force constants, Born charges and Raman tensors by perturbation theory in r²SCAN, with Placzek's formula for a powder's areas at 532 nm and 300 K, off resonance", "program": "The DFT code, with our own scripts for the modes, their symmetries and their areas", "known_error": "In our tests on 40 insulators, half of 110 measured Raman lines were met within 1.4%, and nine in ten within 7%."}, "notes": ["Strongest means of largest area. Widths aren't calculated, and a narrow line may stand taller.", "Only a few kinds of bond are examined in naming a mode's motion, so it may also stretch others.", "Copper's filled 3d levels lie too high in r²SCAN, which often makes the gap far too narrow, so the electrons' response may be several times too large.", "Stability away from Γ wasn't calculated.", "The values leave out spin–orbit coupling.", "The remaining notes are on the crystal's structure and ground state.", "A real form can lie above another if it is made at high pressure or temperature. DFT can also misrank two forms, as r²SCAN puts rutile above anatase, and hcp Co above bcc.", "r²SCAN puts Cu's and Ag's filled d levels too high, so such a compound's gap is typically 0.6 to 1.1 eV too narrow, and can close."], "caution": "Some of these results are doubtful; see the notes after them.", "values": {"lines_allowed_by_symmetry": 45, "strongest_line_cm-1": null, "strongest_line_percent_of_area": null, "strongest_line_efficiency_1e-9_per_cm_per_sr": null, "total_efficiency_1e-9_per_cm_per_sr": null, "lines": [{"frequency_cm-1": 56, "symmetry": "A2", "area_percent_of_strongest": null, "kinetic_energy_and_motion": "Sn 45%, Zn 24%, S 21%"}, {"frequency_cm-1": 58, "symmetry": "A2", "area_percent_of_strongest": null, "kinetic_energy_and_motion": "Cu 67%, S 23%"}, {"frequency_cm-1": 65, "symmetry": "A1", "area_percent_of_strongest": null, "kinetic_energy_and_motion": "Cu 41%, Sn 27%, S 21%"}, {"frequency_cm-1": 73, "symmetry": "B1", "area_percent_of_strongest": null, "kinetic_energy_and_motion": "Cu 53%, Sn 22%, S 15%"}, {"frequency_cm-1": 79, "symmetry": "A2", "area_percent_of_strongest": null, "kinetic_energy_and_motion": "Cu 84%, S 15%"}, {"frequency_cm-1": 81, "symmetry": "B1", "area_percent_of_strongest": null, "kinetic_energy_and_motion": "Cu 77%"}, {"frequency_cm-1": 83, "symmetry": "B2", "area_percent_of_strongest": null, "kinetic_energy_and_motion": "Sn 50%, Zn 24%, S 17%"}, {"frequency_cm-1": 85, "symmetry": "A1", "area_percent_of_strongest": null, "kinetic_energy_and_motion": "Zn 33%, Sn 28%, Cu 21%"}, {"frequency_cm-1": 89, "symmetry": "B2", "area_percent_of_strongest": null, "kinetic_energy_and_motion": "Cu 54%, Zn 22%, S 16%"}, {"frequency_cm-1": 94, "symmetry": "A2", "area_percent_of_strongest": null, "kinetic_energy_and_motion": "Cu 78%"}, {"frequency_cm-1": 97, "symmetry": "A1", "area_percent_of_strongest": null, "kinetic_energy_and_motion": "Cu 46%, Zn 23%, Sn 20%"}, {"frequency_cm-1": 100, "symmetry": "B2", "area_percent_of_strongest": null, "kinetic_energy_and_motion": "Zn 31%, Sn 31%, Cu 24%"}, {"frequency_cm-1": 102, "symmetry": "B1", "area_percent_of_strongest": null, "kinetic_energy_and_motion": "Cu 67%"}, {"frequency_cm-1": 105, "symmetry": "A1", "area_percent_of_strongest": null, "kinetic_energy_and_motion": "Cu 34%, Sn 30%, Zn 26%"}, {"frequency_cm-1": 132, "symmetry": "B2", "area_percent_of_strongest": null, "kinetic_energy_and_motion": "Cu 69%, Sn 20%"}, {"frequency_cm-1": 141, "symmetry": "B2", "area_percent_of_strongest": null, "kinetic_energy_and_motion": "Cu 61%, Zn 31%"}, {"frequency_cm-1": 145, "symmetry": "A2", "area_percent_of_strongest": null, "kinetic_energy_and_motion": "Zn 46%, Sn 25%, Cu 16%"}, {"frequency_cm-1": 150, "symmetry": "A1", "area_percent_of_strongest": null, "kinetic_energy_and_motion": "Cu 53%, Zn 29%"}, {"frequency_cm-1": 154, "symmetry": "A1", "area_percent_of_strongest": null, "kinetic_energy_and_motion": "Cu 56%, Zn 23%, Sn 16%"}, {"frequency_cm-1": 156, "symmetry": "B1", "area_percent_of_strongest": null, "kinetic_energy_and_motion": "Zn 39%, Cu 36%, Sn 20%"}, {"frequency_cm-1": 158, "symmetry": "B2", "area_percent_of_strongest": null, "kinetic_energy_and_motion": "Cu 39%, Zn 32%, Sn 21%"}, {"frequency_cm-1": 231, "symmetry": "B1", "area_percent_of_strongest": null, "kinetic_energy_and_motion": "S 73%, Cu 23%; stretches Cu–S"}, {"frequency_cm-1": 235, "symmetry": "A2", "area_percent_of_strongest": null, "kinetic_energy_and_motion": "S 77%, Cu 23%; stretches Cu–S"}, {"frequency_cm-1": 244, "symmetry": "A1", "area_percent_of_strongest": null, "kinetic_energy_and_motion": "S 75%, Cu 16%; stretches Cu–S"}, {"frequency_cm-1": 260, "symmetry": "B2", "area_percent_of_strongest": null, "kinetic_energy_and_motion": "S 82%; stretches Cu–S"}, {"frequency_cm-1": 262, "symmetry": "A2", "area_percent_of_strongest": null, "kinetic_energy_and_motion": "S 84%; stretches Cu–S"}, {"frequency_cm-1": 267, "symmetry": "B1", "area_percent_of_strongest": null, "kinetic_energy_and_motion": "S 91%; stretches Cu–S"}, {"frequency_cm-1": 272, "symmetry": "B2", "area_percent_of_strongest": null, "kinetic_energy_and_motion": "S 90%; stretches Cu–S and Zn–S"}, {"frequency_cm-1": 272, "symmetry": "A2", "area_percent_of_strongest": null, "kinetic_energy_and_motion": "S 84%; stretches Zn–S"}, {"frequency_cm-1": 276, "symmetry": "A1", "area_percent_of_strongest": null, "kinetic_energy_and_motion": "S 79%, Zn 15%; stretches Zn–S"}, {"frequency_cm-1": 282, "symmetry": "B1", "area_percent_of_strongest": null, "kinetic_energy_and_motion": "S 93%; stretches Cu–S"}, {"frequency_cm-1": 291, "symmetry": "B1", "area_percent_of_strongest": null, "kinetic_energy_and_motion": "S 86%; stretches Cu–S and Zn–S"}, {"frequency_cm-1": 291, "symmetry": "A2", "area_percent_of_strongest": null, "kinetic_energy_and_motion": "S 91%; stretches Cu–S"}, {"frequency_cm-1": 299, "symmetry": "A1", "area_percent_of_strongest": null, "kinetic_energy_and_motion": "S 88%; stretches Zn–S"}, {"frequency_cm-1": 299, "symmetry": "B2", "area_percent_of_strongest": null, "kinetic_energy_and_motion": "S 84%; stretches Zn–S"}, {"frequency_cm-1": 300, "symmetry": "B2", "area_percent_of_strongest": null, "kinetic_energy_and_motion": "S 82%; stretches Zn–S"}, {"frequency_cm-1": 302, "symmetry": "A1", "area_percent_of_strongest": null, "kinetic_energy_and_motion": "S 90%; stretches Zn–S"}, {"frequency_cm-1": 314, "symmetry": "A1", "area_percent_of_strongest": null, "kinetic_energy_and_motion": "S 97%"}, {"frequency_cm-1": 327, "symmetry": "B2", "area_percent_of_strongest": null, "kinetic_energy_and_motion": "S 99%"}, {"frequency_cm-1": 329, "symmetry": "A2", "area_percent_of_strongest": null, "kinetic_energy_and_motion": "S 81%, Sn 19%"}, {"frequency_cm-1": 329, "symmetry": "B1", "area_percent_of_strongest": null, "kinetic_energy_and_motion": "S 83%, Sn 16%"}, {"frequency_cm-1": 340, "symmetry": "B2", "area_percent_of_strongest": null, "kinetic_energy_and_motion": "S 83%, Sn 17%"}, {"frequency_cm-1": 343, "symmetry": "A1", "area_percent_of_strongest": null, "kinetic_energy_and_motion": "S 84%, Sn 16%"}, {"frequency_cm-1": 348, "symmetry": "A1", "area_percent_of_strongest": null, "kinetic_energy_and_motion": "S 87%"}, {"frequency_cm-1": 357, "symmetry": "B2", "area_percent_of_strongest": null, "kinetic_energy_and_motion": "S 85%"}], "optical_modes_by_where_symmetry_allows_them": {"Raman": "10A2", "Raman and infrared": "13A1 + 9B1 + 13B2"}, "mean_electronic_permittivity": 8.8}, "measured": ["Measured on ZnCu2SnS4 (I-4): electronic permittivity 7.2 (room-temperature ellipsometry).", "Measured on ZnCu2SnS4 (I-4): electronic permittivity 7 (room-temperature ellipsometry)."], "structure": {"cell": {"a": 7.607, "b": 6.615, "c": 6.304}, "sites": [["Cu", "4b", 0.2508, 0.1683, 0], ["Zn", "2a", 0, 0.3341, 0.4953], ["Sn", "2a", 0, 0.664, 0.9957], ["S", "2a", 0, 0.3177, 0.867], ["S", "2a", 0, 0.671, 0.383], ["S", "4b", 0.2432, 0.1554, 0.3628]], "relaxed_in": "r²SCAN", "starting_structure": "a calculated one from the Materials Project"}, "ground_state": {"method": "r²SCAN", "program": "dft", "energy_above_hull_meV_per_atom": 10, "magnetic_order": "none"}, "notes_on_the_results": {"notes": ["In r²SCAN the least direct gap is only 0.39 eV, under our limit of 0.7 eV, below which a response of third order depends strongly on the gap, and may not be converged. So the lines' areas are unsettled, and nothing that rests on them counts as a value.", "By the unsettled areas, the line of largest area, at 314 cm⁻¹ and of symmetry A1, has an efficiency of 56622 × 10⁻⁹ per cm and steradian, and 57% of the area of all the transverse lines. Together, they have 99418 × 10⁻⁹ per cm and steradian.", "In the vibration at 314 cm⁻¹, with the largest move of an atom taken as 0.1 Å, the first-order changes of length include −0.01 to +0.05 Å for Cu–S (2.29 to 2.31 Å long, and changing most at 2.30), −0.01 to +0.07 Å for Zn–S (2.34 to 2.35 Å long) and −0.10 to −0.05 Å for Sn–S (2.43 to 2.44 Å long).", "For the three strongest lines by the unsettled areas, the sites with at least 15% of the kinetic energy are: S2 (43%), S3 (34%) and S1 (21%) in the A1 line at 314 cm⁻¹; S3 (40%) and S2 (37%) in the A1 line at 302 cm⁻¹; S3 (62%) and Cu (16%) in the A1 line at 244 cm⁻¹. An element's sites are numbered in the structure's order.", "With a least direct gap of only 0.39 eV in r²SCAN, the Raman strengths are rough, and in our test a gap of 1.2 eV gave ZnO the wrong strongest line. They grow fast as a gap narrows, so any error in the gap shows in them, and a laser of 2.33 eV that is near the real gap, or above it, gives other strengths, by resonance.", "Polar modes are given at their transverse frequencies, with only the Raman area that is scattered within about 15 cm⁻¹ of those. Their longitudinal and oblique waves scatter at other frequencies, up to 362 cm⁻¹, and are left out of the lines, the total and the shares.", "The remaining notes are on the crystal's structure and ground state.", "Another structure of this formula, a measured one (COD 4328658) in space group I-4, lies 8 meV per atom below the crystal."]}, "run_times": {"this_property": ["r²SCAN DFPT Γ-point phonons, permittivity and Born charges with their ground state (16 atoms, 120 k-points, further k-points of its own for the field's response): 3.6 min on 16 vCPUs (AMD EPYC).", "r²SCAN DFPT Raman tensors and χ⁽²⁾ with their ground state (16 atoms, 48 k-points, 392-point k-mesh for the density and further k-points of its own for the field's response): 24 min on 16 vCPUs (AMD EPYC).", "Together these used 7.4 vCPU-hours."]}}